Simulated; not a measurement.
{"formula": "CaScS2F", "space_group": "P4/nmm", "property": "lattice thermal conductivity", "of": {"temperature_K": 300}, "method": {"name": "the phonons' Boltzmann equation with three-phonon, four-phonon and isotope scattering, and wave-like tunnelling between branches, on forces from r²SCAN", "program": "The DFT code, phono3py 4.13 and FourPhonon 1.3, with our own scripts for the force constants", "known_error": "In our test of r²SCAN near 300 K on 44 crystals that are bonded in three dimensions, it lay typically 13% above single crystals' measured values and 50% above polycrystals', and one in ten was off by a factor of 2."}, "notes": ["The crystal is taken as perfectly ordered, and any mixing of its elements on one kind of site, as in a solid solution, would usually lower the conductivity, and greatly if their masses differ widely.", "The conductivity is a mean over directions, for the perfect lattice as it is at 0 K, whether or not that survives to this temperature.", "The force constants were fitted to the forces in 82 randomly displaced supercells, with Born charges found by perturbation theory with r²SCAN.", "The strongest bonds set the cubic forces' share, which says little of a loosely held atom.", "The carriers' medians are weighted by the heat that each mode carries, and that of the free path needn't be the product of the other two. These medians follow whichever modes still carry the heat, so more scattering can raise them.", "The carriers' speed along a direction is only its part that way, and the figures that name no direction are of the mean.", "Branches are counted from the lowest at each wavevector.", "The phonons' mesh has 1,125 wavevectors, and a listed mode's share of the heat is that of all its equivalent wavevectors together. The modes nearest Γ also stand for the longer waves that the mesh misses, so their shares, and those of the lowest frequencies, depend on the mesh.", "Tunnelling between branches is in the conductivity, and is left out of the shares of the heat and of the medians.", "An element's sites are numbered in the order in which the structure lists them.", "Wavevectors q are in the reciprocal axes of the conventional cell."], "caution": "The crystal's structure or ground state is in some doubt; see the notes after the results.", "values": {"conductivity_W_per_m_K": 6.8, "conductivity_by_axis_W_per_m_K": {"a": 8.3, "b": 8.3, "c": 3.8}, "isotopically_pure_conductivity_W_per_m_K": 6.9, "conductivity_in_100_nm_grains_W_per_m_K": 5.2, "conductivity_by_axis_within_one_100_nm_grain_W_per_m_K": {"a": 6.6, "b": 6.6, "c": 2.4}, "frequency_below_which_heat_is_carried_in_100_nm_grains_cm-1": {"50%": 118, "90%": 244}, "percent_of_heat_by_the_lowest_three_branches_in_100_nm_grains": 40, "lattice_thermal_diffusivity_mm2_per_s": 3.4, "isochoric_heat_capacity_MJ_per_m3_K": 2.0, "heat_carriers": {"median_free_path_nm": 14, "median_speed_km_per_s": 3.2, "median_lifetime_ps": 4.4, "percent_of_heat_capacity_that_carries_half_the_heat": 3.0}, "heat_carriers_along_the_best_direction": {"median_speed_km_per_s": 2.5, "median_lifetime_ps": 3.8, "percent_of_heat_capacity_that_carries_half_the_heat": 2.4}, "heat_carriers_along_the_worst_direction": {"median_speed_km_per_s": 2.6, "median_lifetime_ps": 12, "percent_of_heat_capacity_that_carries_half_the_heat": 0.25}, "frequency_below_which_heat_is_carried_cm-1": {"50%": 96, "90%": 227}, "percent_of_heat_by_frequency_cm-1": {"0 to 50": 26, "50 to 100": 26, "100 to 150": 22, "150 to 200": 14, "200 to 250": 5, "250 to 300": 4, "over 300": 3}, "percent_of_heat_by_branch": {"1": 17, "2": 17, "3": 15, "4": 8, "5": 5, "6": 4, "7 to 30": 33}, "modes_that_carry_the_most_heat": [{"branch": 3, "at": "q = (1/15, 0, 0)", "equivalent_wavevectors": 4, "frequency_cm-1": 41, "speed_km_per_s": 6.8, "lifetime_ps": 33, "percent_of_heat": 3.6}, {"branch": 3, "at": "q = (1/15, 0, 1/5)", "equivalent_wavevectors": 8, "frequency_cm-1": 49, "speed_km_per_s": 6.2, "lifetime_ps": 20, "percent_of_heat": 3.0}, {"branch": 3, "at": "q = (0, 0, 1/5)", "equivalent_wavevectors": 2, "frequency_cm-1": 33, "speed_km_per_s": 6.4, "lifetime_ps": 50, "percent_of_heat": 2.0}, {"branch": 2, "at": "q = (1/15, 1/15, 1/5)", "equivalent_wavevectors": 8, "frequency_cm-1": 38, "speed_km_per_s": 3.9, "lifetime_ps": 36, "percent_of_heat": 1.9}, {"branch": 2, "at": "q = (1/15, 0, 1/5)", "equivalent_wavevectors": 8, "frequency_cm-1": 29, "speed_km_per_s": 3.9, "lifetime_ps": 31, "percent_of_heat": 1.8}, {"branch": 1, "at": "q = (1/15, 0, 0)", "equivalent_wavevectors": 4, "frequency_cm-1": 17, "speed_km_per_s": 3.2, "lifetime_ps": 62, "percent_of_heat": 1.5}, {"branch": 2, "at": "q = (1/15, 1/15, 0)", "equivalent_wavevectors": 4, "frequency_cm-1": 35, "speed_km_per_s": 4.1, "lifetime_ps": 43, "percent_of_heat": 1.4}, {"branch": 4, "at": "q = (1/15, 1/15, 1/5)", "equivalent_wavevectors": 8, "frequency_cm-1": 61, "speed_km_per_s": 5.8, "lifetime_ps": 9.7, "percent_of_heat": 1.1}], "heat_capacity_weighted_anharmonic_linewidth_percent_of_frequency": 1.8, "cubic_forces_at_classical_thermal_displacements_percent_of_harmonic": 19, "four_phonon_percent_of_heat_carrying_phonons_scattering": 10, "tunnelling_percent_of_conductivity": 4}, "structure": {"origin_choice": 2, "cell": {"a": 3.747, "c": 13.193}, "sites": [["Ca", "2c", 0.25, 0.25, 0.1031], ["Sc", "2c", 0.25, 0.25, 0.6191], ["S", "2c", 0.25, 0.25, 0.4098], ["S", "2c", 0.25, 0.25, 0.7957], ["F", "2a", 0.75, 0.25, 0]], "relaxed_in": "r²SCAN", "starting_structure": "a calculated one from the Alexandria database"}, "ground_state": {"method": "r²SCAN", "program": "dft", "energy_above_hull_meV_per_atom": 70, "magnetic_order": "none"}, "notes_on_the_results": {"notes": ["The conductivity would be 12% higher without four-phonon scattering, and 1% lower in the relaxation-time approximation.", "Our own correction for the longest sound waves, which phono3py's mesh samples poorly, gives 8% of the conductivity.", "The grains' walls are taken to scatter every phonon. The conductivity in grains includes 0.27 W/(m K) of tunnelling, which was calculated again with the walls' scattering added to the modes' widths. The values by axis within one grain include tunnelling.", "Tunnelling isn't calculated again for the mean values without four-phonon scattering and with one isotope of each element, but is held at 0.27 W/(m K).", "By the fitted force constants, the lowest optical mode at Γ is 48 cm⁻¹, moving the atoms mostly perpendicular to c, with 36% of its kinetic energy on Sc, 28% on S (18% on S1 and 11% on S2), 24% on Ca and 11% on F; and the lowest mode of the waves that double the cell, at Z, is 33 cm⁻¹, moving the atoms mostly perpendicular to c, with 61% of its kinetic energy on Sc and 39% on S (37% on S1). Under 40 cm⁻¹ the fit can be off by tens of cm⁻¹, and can hide a weak instability. A mode can be low because its atoms are heavy, so these shares needn't show which atom is held most loosely.", "A separate calculation of its harmonic spectrum, by frozen waves, found no imaginary mode at its own wavevectors.", "The remaining notes are on the crystal's structure and ground state.", "In r²SCAN, a gap as narrow as this crystal's is often half the real one, or less."]}, "run_times": {"this_property": ["Drawing of randomly displaced supercells: 1 s on 4 vCPUs (AMD EPYC).", "r²SCAN single point, 86 runs: from 9 s (30 atoms, 30 k-points) to 60 s (50 atoms, 48 k-points) on 16 vCPUs, summing to 34 min.", "r²SCAN DFPT permittivity and Born charges with their ground state (10 atoms, 196 k-points, further k-points of its own for the field's response): 32 s on 16 vCPUs (Intel Xeon).", "phono3py and FourPhonon, phonon Boltzmann transport with three-phonon scattering and randomly sampled four-phonon processes, after a fit of force constants to given forces (10 atoms, 1,125 three-phonon q-points): 3.6 min on 16 vCPUs (AMD EPYC).", "Together these used 10 vCPU-hours."]}}